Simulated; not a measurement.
{"formula": "Hf2RuAl3", "space_group": "P6_3/mmc", "property": "magnetic ground state among collinear orders", "method": {"name": "r²SCAN", "program": "dft", "known_error": "On metals with no moment on V to Ni or in an f shell in our tests, it told rightly whether a magnet has a net moment or is an antiferromagnet in 4 of 7, gave moments to 7 of 18 that have no magnetic order, and made weak magnets' moments several times too large. Its competing phases and elements may have used any of our builds. Put on one zero, their energies agreed within 0.13 meV per atom in nine of ten, but about one magnetic run in fifty ended in another state."}, "notes": ["The moments are spins alone, and a site's is that within a sphere whose radius is about 0.4 of its atom's shortest bond.", "The values with spin–orbit coupling rest on a further run, with no atom moved and the spins started along c. All the others leave it out.", "The polarisation is averaged over about 0.1 eV."], "caution": "Some of these results are doubtful; see the notes after them.", "values": {"magnetic_order": "ferromagnetic", "kind_of_order_is_decided_in_this_method": false, "net_moment_μB_per_formula_unit": 0.39, "magnetisation_T": 0.046, "site_moments_μB": {"Hf": 0.13}, "spin_polarisation_at_fermi_level_percent": 28, "with_spin_orbit": {"net_spin_moment_μB_per_formula_unit": 0.46}, "without_it_on_the_same_k_points": {"net_spin_moment_μB_per_formula_unit": 0.53}, "list_of_orders": [{"order": "parallel spins", "energy_meV_per_magnetic_atom": 0}, {"order": "no moments", "energy_meV_per_magnetic_atom": 4.3}]}, "structure": {"cell": {"a": 5.233, "c": 8.441}, "sites": [["Hf", "4f", "1/3", "2/3", 0.0562], ["Ru", "2a", 0, 0, 0], ["Al", "6h", 0.8333, 0.6666, 0.25]], "relaxed_in": "r²SCAN", "starting_structure": "a calculated one, made by putting other elements into a structure from the Materials Project or the Crystallography Open Database and relaxing it with the learned potential PET-OMat"}, "ground_state": {"method": "r²SCAN", "program": "dft", "energy_above_hull_meV_per_atom": 0}, "notes_on_the_results": {"notes": ["By their coarse meshes of k-points, the list's energies can be several meV off.", "The magnetic order is undecided, since the lowest states are too close to rank with confidence. One of them has no moments, and the values are for another. DFT often gives a metal weak moments that the real one lacks, so this one's may not be real.", "This is the lowest state found from seven collinear starts. The list's distances and energies, per Hf, are from rougher runs with fewer k-points, on the structure relaxed from parallel spins. With the full k-points, and relaxed only where that promised a gain, the best other state lies 3.5 meV per Hf higher.", "Its states at the Fermi level have no value with spin–orbit coupling, since the ground state and the further runs with it and without it don't all have the same net moment, which may or may not be the coupling's doing."]}}